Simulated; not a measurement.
{"stack_from_the_bottom_up": "RuAl(110) | about 28 O atoms per nm² | RuAl(110)", "subject": "The electrical resistance and the adhesion of a join that holds foreign atoms, such as an etch, a precursor or the air leaves, as at the floor of a via in a chip's wiring.", "series": ["Conductors on both sides of about 28 O atoms per nm² (what changes is the conductor)", "O between two crystals of RuAl(110) (what changes is its amount)"], "method": {"structure": "Plane-wave PAW r²SCAN in our DFT code, at 0 K, with a smooth cutoff centred on 540 eV and no spin–orbit coupling. The slab has 136 atoms and 63 Å², with vacuum beyond it and a dipole correction. Its crystals share one plane lattice, at which each bulk was relaxed along the normal. Each lead's outer planes keep that bulk's spacing, and the upper ones move as one block. The rest was relaxed with 12 k-points in the plane and 0.2 eV of Gaussian smearing, with spin. The candidate forms were ranked without spin, and only the lowest few were tried with it.", "search": "The learned potentials PET-MAD-XS and PET-MAD proposed forms, in 3,375 relaxations and short anneals. Those varied each crystal's translation and twin, the foreign atoms' places, those of a compound's unlike atoms, and the number of each lead's atoms at its face (by whole formula units), which come from or go to its bulk. The first, independent searches ended 0.07, 0.09, 0.24 and 0.93 J/m² over PET-MAD's lowest, and others went on from their forms, so a lower one may well exist. r²SCAN relaxed 13 forms, and the lowest that kept both leads' crystals whole is given, whose start PET-MAD had put 0.19 J/m² over its own. The faces, their orientation and the repeat were chosen, and the foreign atoms were kept at the join and from forming a gas's molecules, so their loss wasn't tried.", "resistance": "Landauer transmission at zero bias between two semi-infinite perfect crystals, from plane-wave PAW DFT in our DFT code, in r²SCAN, PBEsol and LDA, all on one structure. The junction's potential comes from a slab of 236 atoms, with about 15 Å or more of each crystal, k-points that span 38 Å or more, a Gaussian smearing of 0.1 eV and no search for lower electronic states. Each crystal's potential comes from a bulk run of its own. The plane waves fade out smoothly around 540 eV in r²SCAN, 510 eV in PBEsol and 540 eV in LDA. The conductance per area, G, is averaged over the electrons' energies at 300 K, with the atoms at rest, and is summed over 445 inequivalent k-points in r²SCAN, which the program refined. With G₁ and G₂ the perfect crystals' ballistic conductances, the specific resistance is 1/G − (1/G₁ + 1/G₂)/2, a formula that takes the arriving electrons' directions to be randomised. G is both spins' sum, as if they mixed freely in the crystals. 1 fΩ m² is 10⁻¹⁵ Ω m².", "adhesion": "The work of separation is the least that was found for a cut at the join, with the foreign atoms free to take any place on either face, so a fast crack may need more. The leads' atoms only relax after each such move, though that can rebuild a face. None comes from or goes to the bulk on parting, so the faces keep any vacancies of the join. The potentials relaxed 746 partings, and r²SCAN their best 5. Those came from two independent searches, whose works differed by 0.18 J/m² (7.8%). They tried other places for the foreign atoms only in cuts that ran among them or within about a plane of the nearest, though then from any depth, and only relaxed the other cuts. Each half keeps the stack's plane lattice, and was shaken and relaxed by r²SCAN, with no other search for reconstructions. The energies are single points with 26 k-points and 0.15 eV of smearing, extrapolated to none, each with a search for lower electronic states, which tries other magnetic orders in r²SCAN only. PBEsol and RPBE use r²SCAN's structures, scaled evenly to their own mean volume of the two leads."}, "checks_and_errors": {"resistance": "This method missed its lab check. On sharp joins of 27 pairs of elemental metals, the main method differed from the resistances measured in cold, mostly sputtered multilayers by a factor of 1.8 on average, with 16 too high, and several off by over threefold. A magnet counted by a quarter of the sum of its two spins' resistances. Without the 4 pairs that mix most in those samples the mean factor was 1.6. Where two pairs' measurements differ by over 75%, it ordered them rightly 83% of the time. Through a layer of h-BN it was many orders of magnitude under the one measurement, whose transferred sheet may not have been in clean contact. We found no usable measurement for a conducting liner, a residue or a compound's join. As a second code, SIESTA with TBtrans repeated 88 of our smaller junctions in PBEsol, on the same structures and by the same formula. Of those, 53 had a liner or residue, and 81 were drawn at random. It gave no result on 2 more. It hadn't finished 2 more. Our DFT code's whole resistance differed from SIESTA's by a median 1.9%, and by at most 17%.", "adhesion": "Works of adhesion missed our lab check, on 12 similar pairs, nearly all with Cu. Clean cells at 0 K differed from the measurements, most of which were made hot, by 99% of their size on average (10 too high).", "our_tests_of_these_stacks": "In 12 stacks, longer leads with refined k-points moved the resistance by under 4%, but by 9% through graphene. In eight, denser k-points moved the work by under 1%. The structure is far less sure. Nearly tied forms have differed twofold in resistance. In ten such joins a repeat of 1.6 to 2 times the area, with nearly the same amount, changed the resistance by a median 11% and by up to 33%. It changed the work by a median 11% and by up to 43%, except that the weakest join's doubled. Those changes include any misses of the searches. In 12 drawn at random, a search of twice the effort from another seed ended over 0.01 J/m² lower twice and higher twice, by up to 0.09 J/m² (about 4% of a typical work). ", "limits": "A join with foreign atoms is in the lowest form that was found with the conductors' faces free to rearrange, and not as a process would leave it. Leads of one conductor are aligned or twinned, so their clean join has no ordinary grain boundary and little or no resistance, whereas two conductors' has its own. The repeat is too small for wide islands. Semilocal functionals can make an oxide or a halide conduct too well."}, "layers_in_r²SCAN": {"lower RuAl": {"crystal": "CsCl type", "surface_cells": 5, "principal_strains_in_the_plane_percent": [0.0, 0.0], "strain_along_the_normal_percent": 0.0}, "O": {"atoms": {"O": 18}, "atoms_per_nm2": 28.6, "range_of_their_heights_A": 2.68}, "upper RuAl": {"crystal": "CsCl type", "surface_cells": 5, "principal_strains_in_the_plane_percent": [0.0, 0.0], "strain_along_the_normal_percent": 0.0, "least_angle_between_its_closest_rows_and_those_of_the_crystal_below_deg": 0}, "the_conductor's_atoms_at_the_join_beyond_two_perfect_faces": 18}, "resistance": {"by_method": {"r²SCAN": {"specific_resistance_fOhm_m2": 296, "conductance_per_fOhm_m2": 0.003372, "perfect_crystal's_ballistic_conductance_per_fOhm_m2": 1.36, "percent_of_channels_reflected": 99.8, "specific_resistance_by_spin_fOhm_m2": {"up": 612, "down": 573}, "program's_estimate_of_the_k_sum's_error_in_the_conductance_percent": 1.0}, "PBEsol": {"specific_resistance_fOhm_m2": 180, "conductance_per_fOhm_m2": 0.00554, "perfect_crystal's_ballistic_conductance_per_fOhm_m2": 1.37, "percent_of_channels_reflected": 99.6, "specific_resistance_by_spin_fOhm_m2": {"up": 360, "down": 360}, "program's_estimate_of_the_k_sum's_error_in_the_conductance_percent": 1.0}, "LDA": {"specific_resistance_fOhm_m2": 178, "conductance_per_fOhm_m2": 0.005591, "perfect_crystal's_ballistic_conductance_per_fOhm_m2": 1.37, "percent_of_channels_reflected": 99.6, "specific_resistance_by_spin_fOhm_m2": {"up": 357, "down": 357}, "program's_estimate_of_the_k_sum's_error_in_the_conductance_percent": 1.0}}, "range_across_methods_as_percent_of_their_mean": 54.0, "what_it_adds_to_a_via_of_10_by_10_nm_in_r²SCAN_ohm": 2960, "spin": "r²SCAN's resistance is with spin, and with moments of up to 0.6 μB at or near the join. Without spin the same structure has 270 fΩ m² (9% less). PBEsol and LDA lost those moments, which may be an artefact of r²SCAN, so the value without spin is the one to compare across methods.", "r²SCAN_without_spin": {"specific_resistance_fOhm_m2": 270, "conductance_per_fOhm_m2": 0.003697, "perfect_crystal's_ballistic_conductance_per_fOhm_m2": 1.36, "percent_of_channels_reflected": 99.7, "program's_estimate_of_the_k_sum's_error_in_the_conductance_percent": 1.0, "doubts": ["Some of these results are doubtful; see the notes after them."], "notes_on_the_results": {"doubts": ["In r²SCAN: under 1% of the channels pass, so this is tunnelling, for which the method gives only trends and orders of magnitude."]}}}, "adhesion": {"the weakest cut": {"work_of_separation_J_m2": {"r²SCAN": 2.25, "PBEsol": 2.48, "RPBE": 1.64}, "O_atoms_on_each_half": {"lower": 0, "upper": 18}, "outer_layers_of_each_relaxed_half_ending_at_its_face": {"lower": "5 Al + 5 Ru / 10 Ru / 2 Al", "upper": "7 Al / 6 O / 12 O + 9 Al (over 2.4 Å)"}, "work_functions_of_the_parted_faces_in_r²SCAN_eV": {"lower half": 4.48, "upper half": 3.22}}}, "other_low_forms": [{"r²SCAN_energy_over_the_given_form_J_m2": 0.014, "the_conductor's_atoms_at_the_join_beyond_two_perfect_faces": 16, "r²SCAN_specific_resistance_fOhm_m2": 270, "doubts": ["Some of these results are doubtful; see the notes after them."], "notes_on_the_results": {"doubts": ["In r²SCAN: under 1% of the channels pass, so this is tunnelling, for which the method gives only trends and orders of magnitude."]}}, {"r²SCAN_energy_over_the_given_form_J_m2": 0.025, "the_conductor's_atoms_at_the_join_beyond_two_perfect_faces": 16, "r²SCAN_specific_resistance_fOhm_m2": 130, "doubts": ["Some of these results are doubtful; see the notes after them."], "notes_on_the_results": {"doubts": ["In r²SCAN: under 1% of the channels pass, so this is tunnelling, for which the method gives only trends and orders of magnitude."]}}], "with_copper_for_comparison": {"Cu(111) | about 28 O atoms per nm² | Cu(111)": {"specific_resistance_fOhm_m2": {"r²SCAN": 71.8, "PBEsol": 53.6, "LAK": 84.1}, "work_of_separation_J_m2": {"r²SCAN": 1.22, "PBEsol": 1.03, "RPBE": 0.43}, "notes": ["On parting, 21 Cu of the leads moved by over 1 Å (up to 3.6), and the work includes whatever that rebuilding gains."]}}, "bonds_and_charges_in_r²SCAN": {"O": {"its_atoms": {"O": {"atoms": 18, "mean_bader_charge_e": -1.76, "mean_hirshfeld_moment_muB": 0.0}}, "their_neighbours": {"O-O": {"shortest_A": 2.48}, "O-Al": {"shortest_A": 1.77, "within_2.24_A": {"for_each_atom": 3.6, "mean_A": 1.9}}, "O-Ru": {"shortest_A": 3.04}}, "the_leads'_atoms_within_its_range_of_heights": {"Al": {"atoms": 6, "mean_bader_charge_e": 2.59, "mean_hirshfeld_moment_muB": 0.0}}, "the_leads'_atoms_that_it_touches_beyond_that_range": {"Al": {"atoms": 12, "mean_bader_charge_e": 2.27, "mean_hirshfeld_moment_muB": 0.0}}}, "the leads' deeper relaxed planes": {"lower RuAl": {"Al": {"atoms": 10, "mean_bader_charge_e": 2.11, "mean_hirshfeld_moment_muB": 0.0}, "Ru": {"atoms": 10, "mean_bader_charge_e": -1.82, "mean_hirshfeld_moment_muB": 0.01}}, "upper RuAl": {"Ru": {"atoms": 10, "mean_bader_charge_e": -1.88, "mean_hirshfeld_moment_muB": 0.03}, "Al": {"atoms": 10, "mean_bader_charge_e": 2.12, "mean_hirshfeld_moment_muB": 0.0}}}, "net_bader_charge_e_per_nm2": {"O": -50.4}}, "notes": ["From the bottom up, the repeat's layers of atoms around the O are 9 Ru / 1 Ru / 6 Al / 9 O / 6 Al / 9 O (over 0.6 Å) / 6 Al / 9 Ru + 1 Al, with 0.6, 1.6, 1.1, 1.1, 1.1, 1.1 and 2.1 Å between their mean heights. The plane there that the fewest bonds between the leads' atoms cross has 4% as many as in the lower crystal, counting a bond as fading from 2.66 to 2.97 Å.", "On parting, 13 Al of the leads moved by over 1 Å (up to 3.2), and the work includes whatever that rebuilding gains.", "In r²SCAN, PBEsol and LDA: under 1% of the channels pass, so this is tunnelling, for which the method gives only trends and orders of magnitude.", "In PBEsol and LDA: some or all of the moments that the run started with faded.", "The largest moment between the leads is 0.6 μB in r²SCAN, 0.0 μB in PBEsol and 0.0 μB in LDA.", "r²SCAN found moments of up to 0.6 μB in the stack, 0.9 μB in the lower half and 1.2 μB in the upper half, counting the slab's far faces.", "PBEsol found moments of up to 0.3 μB in the upper half, counting the slab's far faces.", "RPBE found moments of up to 0.8 μB in the upper half, counting the slab's far faces."], "structure": {"about": "The relaxed slab. Its first 20 atoms and its next 20 are perfect crystal, which the lower and the upper lead continue.", "cell_A": [[7.3069, 0.0, 0.0], [2.4356, 8.6113, 0.0], [0.0, 0.0, 39.0]], "atoms_A": [["Al", 7.307, 2.583, 8.609], ["Al", 2.436, 6.028, 8.609], ["Al", 2.436, 0.861, 8.609], ["Al", 4.871, 4.306, 8.609], ["Al", 7.307, 7.75, 8.609], ["Ru", 4.871, 1.722, 8.609], ["Ru", 7.307, 5.167, 8.609], ["Ru", 0.0, 0.0, 8.609], ["Ru", 2.436, 3.445, 8.609], ["Ru", 4.871, 6.889, 8.609], ["Al", 6.089, 0.861, 6.5], ["Al", 1.218, 4.306, 6.5], ["Al", 3.653, 7.75, 6.5], ["Al", 3.653, 2.583, 6.5], ["Al", 6.089, 6.028, 6.5], ["Ru", 3.653, 0.0, 6.5], ["Ru", 6.089, 3.445, 6.5], ["Ru", 8.525, 6.889, 6.5], ["Ru", 1.218, 1.722, 6.5], ["Ru", 3.653, 5.167, 6.5], ["Ru", 6.87, 6.154, 30.048], ["Ru", 6.87, 0.987, 30.048], ["Ru", 1.999, 4.432, 30.048], ["Ru", 4.434, 7.876, 30.048], ["Ru", 4.434, 2.71, 30.048], ["Al", 1.999, 7.015, 30.048], ["Al", 1.999, 1.849, 30.048], ["Al", 4.434, 5.293, 30.048], ["Al", 4.434, 0.126, 30.048], ["Al", 6.87, 3.571, 30.048], ["Ru", 8.088, 7.876, 32.157], ["Ru", 0.781, 2.71, 32.157], ["Ru", 3.216, 6.154, 32.157], ["Ru", 3.216, 0.987, 32.157], ["Ru", 5.652, 4.432, 32.157], ["Al", 0.781, 0.126, 32.157], ["Al", 3.216, 3.571, 32.157], ["Al", 5.652, 7.015, 32.157], ["Al", 5.652, 1.849, 32.157], ["Al", 8.088, 5.293, 32.157], ["Al", 4.858, 3.733, 17.003], ["Al", 2.658, 1.605, 17.162], ["Al", 1.339, 4.597, 21.462], ["Al", 7.784, 4.992, 17.189], ["Al", 8.803, 7.014, 19.409], ["Ru", 6.1, 0.687, 14.977], ["Ru", 3.643, 2.615, 15.012], ["Ru", 6.245, 6.038, 15.056], ["Ru", 3.629, 0.051, 14.949], ["Ru", 6.233, 3.327, 14.842], ["Al", 2.453, 6.05, 12.852], ["Al", 2.431, 0.879, 12.793], ["Al", 4.881, 4.28, 12.792], ["Al", 7.313, 7.752, 12.877], ["Al", 7.317, 2.578, 12.693], ["Ru", 7.259, 5.172, 12.823], ["Ru", 0.002, 0.019, 12.877], ["Ru", 2.45, 3.445, 12.839], ["Ru", 4.885, 6.889, 12.928], ["Ru", 4.87, 1.73, 12.893], ["Al", 1.222, 4.304, 10.658], ["Al", 3.667, 7.734, 10.684], ["Al", 3.663, 2.571, 10.671], ["Al", 6.06, 6.046, 10.657], ["Al", 6.082, 0.858, 10.677], ["Ru", 6.085, 3.451, 10.712], ["Ru", 8.518, 6.888, 10.793], ["Ru", 1.225, 1.71, 10.715], ["Ru", 3.643, 5.163, 10.753], ["Ru", 3.662, -0.004, 10.753], ["Ru", 3.265, 1.024, 23.776], ["Ru", 5.576, 4.422, 23.673], ["Ru", 8.186, 7.777, 23.893], ["Ru", 0.838, 0.129, 23.72], ["Ru", 3.057, 6.176, 23.681], ["Al", 3.487, 6.38, 17.072], ["Al", 7.304, 0.342, 17.231], ["Al", 2.251, 1.651, 21.588], ["Al", 3.241, 3.586, 23.726], ["Al", 6.996, 7.753, 17.146], ["Ru", 4.485, 2.691, 25.768], ["Ru", 6.803, 6.191, 25.828], ["Ru", 6.906, 0.977, 25.748], ["Ru", 1.965, 4.428, 25.796], ["Ru", 4.447, 7.879, 25.795], ["Al", 6.861, 3.563, 25.817], ["Al", 2.01, 6.988, 25.958], ["Al", 2.015, 1.883, 25.837], ["Al", 4.376, 5.277, 25.81], ["Al", 4.467, 0.145, 25.891], ["Ru", 5.659, 4.451, 27.906], ["Ru", 8.086, 7.882, 27.943], ["Ru", 0.771, 2.698, 27.905], ["Ru", 3.231, 6.144, 27.935], ["Ru", 3.204, 0.981, 27.922], ["Al", 8.101, 5.28, 27.975], ["Al", 0.776, 0.127, 27.979], ["Al", 3.229, 3.556, 27.957], ["Al", 5.647, 7.025, 28.004], ["Al", 5.635, 1.865, 27.963], ["O", 3.199, 0.046, 18.107], ["O", 5.745, 0.182, 18.2], ["O", 1.124, 0.477, 20.709], ["Al", 4.779, 1.265, 19.247], ["O", 4.599, 4.265, 20.474], ["Al", 5.902, 3.352, 21.465], ["O", 4.266, 5.155, 18.156], ["O", 5.181, 6.709, 20.247], ["Al", 6.779, 8.356, 21.876], ["Ru", 3.786, 5.159, 14.934], ["O", 3.584, 0.779, 20.514], ["Ru", 8.857, 6.696, 15.57], ["Al", 6.841, 0.711, 21.453], ["O", 1.99, 3.073, 20.452], ["Al", 3.093, 4.149, 19.318], ["Al", 7.754, 3.006, 19.125], ["O", 6.249, 2.026, 20.114], ["O", 3.078, 7.543, 18.511], ["Al", 5.863, 5.272, 19.317], ["Al", 4.469, 5.773, 21.69], ["O", 1.635, 4.12, 18.227], ["O", 8.208, 8.032, 20.731], ["Ru", 3.666, 7.887, 14.997], ["Ru", 0.858, 2.766, 23.556], ["Ru", 8.486, 4.441, 14.799], ["O", 3.918, 2.594, 18.345], ["O", 7.117, 4.385, 20.439], ["Ru", 7.949, 5.289, 23.762], ["Ru", 5.618, 7.011, 23.686], ["Al", 4.567, 8.229, 19.52], ["Ru", 1.128, 1.848, 14.874], ["Ru", 5.788, 1.739, 23.515], ["O", 6.425, 3.913, 18.05], ["O", 7.281, 6.344, 18.515], ["O", 1.023, 1.582, 18.095], ["O", 2.294, 5.635, 20.275]]}, "run_times": ["r²SCAN relaxation of a bulk crystal, in our DFT code (2 atoms): 9 s on 16 vCPUs (AMD EPYC).", "r²SCAN relaxation of the bulk crystals on their common plane lattice, in our DFT code (2 atoms): 12 s on 16 vCPUs (AMD EPYC).", "search for the stack's forms with the learned potentials PET-MAD-XS and PET-MAD, 10 runs (130 to 134 atoms): 1,683 to 5,613 s each on 16 vCPUs (AMD EPYC, Intel Xeon).", "r²SCAN relaxation of the stack, in our DFT code, 16 runs (132 to 136 atoms): 18 to 60 s each on one H200.", "r²SCAN single point of a strained bulk crystal, in our DFT code (2 atoms): 23 s on 16 vCPUs (AMD EPYC).", "r²SCAN single point, in our DFT code, 10 runs (52 to 136 atoms): 59 to 185 s each on one H200.", "search for the weakest cut with the learned potentials PET-MAD-XS and PET-MAD, 2 runs (136 atoms): 510 to 535 s each on 16 vCPUs (AMD EPYC).", "r²SCAN relaxation of one of the parted halves, in our DFT code, 12 runs (52 to 84 atoms): 11 to 24 s each on one H200.", "PBEsol relaxation of a bulk crystal, in our DFT code (2 atoms): 9 s on 16 vCPUs (AMD EPYC).", "PBEsol single point, in our DFT code, 3 runs (52 to 136 atoms): 15 to 24 s each on one H200.", "RPBE relaxation of a bulk crystal, in our DFT code (2 atoms): 14 s on 16 vCPUs (AMD EPYC).", "RPBE single point, in our DFT code, 3 runs (52 to 136 atoms): 19 to 37 s each on one H200.", "r²SCAN transmission in our DFT code, 6 runs (234 to 236 atoms): 198 to 648 s each on one H200.", "PBEsol transmission in our DFT code, 2 runs (236 atoms): 156 to 452 s each on one H200.", "LDA transmission in our DFT code, 2 runs (236 atoms): 152 to 482 s each on one H200.", "r²SCAN transmission in our DFT code, 2 runs (236 atoms): 87 to 273 s each on one H100."]}